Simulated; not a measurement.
{"formula": "Ga7BN8", "space_group": "Cm", "property": "orbital make-up of the electronic states", "method": {"name": "r²SCAN, with Löwdin's projections of the states", "program": "our DFT code", "known_error": "In our tests on 61 crystals, our DFT code and VASP agreed within 0.05 eV on a centre and 1 point on a share nine times in ten, but another choice of orbitals often changes a share by 10 to 60% of itself, and typically moves a centre by 0.1 eV, or by 0.3 for an early metal's d and 0.7 for a metal's p."}, "notes": ["Our DFT code projects the states on free atoms' orbitals, made orthogonal by Löwdin's method, and our own script averages over energy, so counts and shares are approximate.", "A shell's centre is the mean energy of the middle 80% of its filled states, over all its element's atoms, and its marks are the means around their 10% and 90% points. Its count includes its share of the bonds, so a formally empty shell has one too.", "What a shell has below the lowest energy that is counted, as in the 2s bands of N, O and F, is left out, so its count can be short.", "Energies are from the valence-band top, and states are counted down to −12 eV, or −17 for Ga 4s. A shell may have gaps between its marks, so its centre is a mean and needn't be a level. Weight in a distant band can pull a mark far out, and the centre too.", "The shares of the highest filled and the lowest empty state are means over any states that are degenerate with them. Those within 0.3 eV can differ, since a flatter band nearby can outweigh that state.", "The remaining notes are on the crystal's structure and ground state.", "The gap in r²SCAN is typically 20 to 30% too narrow, by our tests."], "caution": "Some of these results are doubtful; see the notes after them.", "structure": {"cell": {"a": 10.127, "b": 6.215, "c": 7.377, "beta": 133.1}, "sites": [["Ga", "2a", 0, 0, 0], ["Ga", "2a", 0.0972, 0, 0.6761], ["Ga", "2a", 0.5184, 0, 0.0025], ["Ga", "4b", 0.2661, 0.2506, 0.5136], ["Ga", "4b", 0.3446, 0.2446, 0.1737], ["B", "2a", 0.5934, 0, 0.6744], ["N", "2a", 0.3287, 0, 0.0038], ["N", "2a", 0.4301, 0, 0.6711], ["N", "2a", 0.792, 0, 0.9683], ["N", "2a", 0.9101, 0, 0.6752], ["N", "4b", 0.0777, 0.2775, 0.5267], ["N", "4b", 0.1548, 0.2452, 0.1754]], "relaxed_in": "r²SCAN", "starting_structure": "an ordered model of a disordered alloy, made by putting other elements into a structure from the Materials Project or the Crystallography Open Database and relaxing it with the learned potential PET-OMat"}, "values": {"filled_shells": {"Ga 4s": {"electrons_per_atom": 0.7, "centre_eV": -7.22, "lower_mark_eV": -15.8, "upper_mark_eV": -3.1}, "Ga 4p": {"electrons_per_atom": 0.9, "centre_eV": -3.41, "lower_mark_eV": -6.6, "upper_mark_eV": -1.2}, "B 2p": {"electrons_per_atom": 1.3, "centre_eV": -4.31, "lower_mark_eV": -6.5, "upper_mark_eV": -2.4}, "N 2p": {"electrons_per_atom": 4.2, "centre_eV": -3.03, "lower_mark_eV": -6.3, "upper_mark_eV": -0.9}}, "shares_within_0.3_eV_of_the_valence_band_top_percent": {"N 2p": 92, "Ga 4p": 4, "the rest": 4}, "shares_within_0.3_eV_of_the_conduction_band_bottom_percent": {"Ga 4s": 36, "N 2p": 10, "Ga 4p": 9, "B 2p": 1, "the rest": 44}, "shares_of_the_highest_filled_state_percent": {"N 2p": 94, "Ga 4p": 2, "the rest": 5}, "shares_of_the_lowest_empty_state_percent": {"Ga 4s": 42, "Ga 4p": 6, "N 2p": 4, "the rest": 47}}, "ground_state": {"method": "r²SCAN", "program": "our DFT code", "energy_above_hull_meV_per_atom": 136, "magnetic_order": "none"}, "notes_on_the_results": {"notes": ["The rest of the states lies in shells that aren't named, such as most elements' outer s, or in no orbital, as between the atoms. At the conduction-band bottom it is so large that the named shells are a poor description."]}, "run_times": {"this_property": ["Our DFT code, r²SCAN single point with density of states (16 atoms, 6×6×6 k-mesh, 12×12×12 k-mesh for the density of states): 56 s on 16 vCPUs (AMD EPYC)."]}}